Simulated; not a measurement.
{"formula": "Zr2CoZn", "space_group": "Amm2", "property": "plasma frequency and Fermi velocity", "method": {"name": "r²SCAN", "program": "The DFT code and BoltzTraP2 26.3.1", "known_error": "In our tests on 28 metals, its plasma frequencies missed the measured ones by 13% in the median and were mostly too high, most of all in the magnets Fe and FeSn, at 1.7 and 2.6 times the measured."}, "notes": ["BoltzTraP2 interpolated the bands from 612 irreducible k-points. The sums over the Fermi surface are at 300 K, without spin–orbit coupling. The plasma frequency is Drude's, unscreened. All electrons are taken to have one mean free path λ, which isn't calculated. Correlations that make electrons heavier are left out.", "These are the figures of the magnetic order that is given, and can change much with that order.", "The remaining notes are on the crystal's structure and ground state.", "r²SCAN puts the magnetic metals Cr, Fe and Co too low in energy beside many of their compounds, so one that has been made can seem unstable, most of all where that element is among its competing phases.", "r²SCAN can give a metal moments that are too large, or that the real one lacks, and can choose the wrong order."], "structure": {"cell": {"a": 4.173, "b": 3.308, "c": 10.246}, "sites": [["Zr", "2a", 0, 0, 0], ["Zr", "2b", 0.5, 0, 0.2906], ["Co", "2a", 0, 0, 0.7296], ["Zn", "2b", 0.5, 0, 0.5714]], "relaxed_in": "r²SCAN", "starting_structure": "a calculated one from the Alexandria database"}, "values": {"plasma_frequency_eV": 2.56, "rms_fermi_velocity_1e5_m_per_s": 2.18, "resistivity_times_mean_free_path_1e-16_ohm_m2": 18.2, "lowest_plasma_frequency_eV": 1.95, "highest_plasma_frequency_eV": 3.1, "resistivity_times_mean_free_path_along_best_axis_1e-16_ohm_m2": 13.3, "resistivity_times_mean_free_path_along_worst_axis_1e-16_ohm_m2": 26.5}, "ground_state": {"method": "r²SCAN", "program": "dft", "energy_above_hull_meV_per_atom": 101, "magnetic_order": "antiferromagnetic"}, "notes_on_the_results": {"notes": ["The plasma frequency is 3.10 eV along b, 2.49 along c and 1.95 along a, with a root mean square of 2.56. On their own k-mesh, these sums have 0.93 states per eV and atom at the Fermi level.", "The resistivity times λ is 13.3 × 10⁻¹⁶ Ω m² along b, 19.2 along c and 26.5 along a, with a harmonic mean of 18.2."]}, "run_times": {"this_property": ["r²SCAN single point with band energies, 5 runs (8 atoms, 1,536 k-points, spin-polarised): from 73 s (bands at 102 k-points) to 2.0 min (bands at 320 k-points) on 16 vCPUs (Intel Xeon), summing to 7.9 min.", "BoltzTraP2, band interpolation and Boltzmann transport, 3 runs (8 atoms): from 5 s (10 bands, 102 irreducible k-points) to 8 s (12 bands, 612 irreducible k-points) on 4 vCPUs (AMD EPYC), summing to 18 s.", "Together these used 2.1 vCPU-hours."]}}